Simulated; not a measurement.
{"formula": "Hf2Pt2AlSb", "space_group": "I-42d", "property": "relaxed structure and formation energy", "method": {"name": "r²SCAN", "program": "dft", "known_error": "On alloys and other crystals with few anions or none in our tests, it missed measured formation enthalpies by 0.05 eV per atom and volumes by 1.5% on average. Its competing phases and elements may have used one too. Put on one zero, their energies agreed within 0.13 meV per atom in nine of ten, but about one magnetic run in fifty ended in another state."}, "notes": ["A learned potential took the relaxation's first steps, and DFT finished it. No distortion of lower symmetry was looked for, except any that an order of spins or orbitals brings, so the crystal may be unstable against one.", "The values with spin–orbit coupling rest on a further run, with no atom moved. All the others leave it out.", "The hull is built from a list of measured and predicted phases of these elements, in the same method. Most of those were relaxed by a learned potential and then loosely by DFT, which in a few left the potential's cell as it was.", "In our tests the cohesive energies of 22 transition metals missed by 0.4 eV per atom on average, and a compound carries its elements' errors in proportion.", "Our list of phases has no other structure of this formula, so none was compared.", "In an intermetallic compound, boride, carbide or silicide of a transition metal, the gap in r²SCAN can be too wide as well as too narrow.", "With spin–orbit coupling a gap in r²SCAN is usually too narrow, so it needn't be nearer the real one than the gap without."], "values": {"formation_energy_eV_per_atom": -1.115, "energy_above_hull_meV_per_atom": 0, "cohesive_energy_eV_per_atom": 6.15, "band_gap_eV": 1.15, "gap_is_direct": true, "least_direct_gap_eV": 1.15, "density_g_per_cm3": 12.09, "volume_Å3_per_atom": 20.5, "magnetic_order": "none", "formation_energy_with_spin_orbit_eV_per_atom": -1.116, "band_gap_with_spin_orbit_eV": 1.03, "least_direct_gap_with_spin_orbit_eV": 1.03, "dimensions_of_bonding": 3, "is_polar": false, "nearest_neighbours_Å": {"Hf–Pt": 2.64, "Pt–Al": 2.68, "Pt–Sb": 2.75}, "neighbours": {"Hf": "4 Pt (2 at 2.64 and 2 at 2.78 Å), 3 Al (1 at 3.08 and 2 at 3.13 Å) and 3 Sb (2 at 3.13 and 1 at 3.19 Å)", "Pt": "4 Hf (2 at 2.64 and 2 at 2.78 Å), 2 Al at 2.68 Å and 2 Sb at 2.75 Å", "Al": "4 Pt at 2.68 Å and 6 Hf (2 at 3.08 and 4 at 3.13 Å)", "Sb": "4 Pt at 2.75 Å and 6 Hf (4 at 3.13 and 2 at 3.19 Å)"}, "lowest_mixture_of_other_formulas": [{"formula": "HfPtAl", "space_group": "P-62c", "share_of_atoms": 0.5, "formation_energy_eV_per_atom": -1.118, "structure_is_from": "the Materials Project"}, {"formula": "Hf3Pt4Sb4", "space_group": "I-42m", "share_of_atoms": 0.367, "formation_energy_eV_per_atom": -0.962, "structure_is_from": "OQMD"}, {"formula": "HfPt", "space_group": "Cmcm", "share_of_atoms": 0.067, "formation_energy_eV_per_atom": -1.221, "structure_is_from": "the Materials Project"}, {"formula": "HfSb", "space_group": "Cmcm", "share_of_atoms": 0.067, "formation_energy_eV_per_atom": -0.624, "structure_is_from": "the Materials Project"}], "energy_above_that_mixture_meV_per_atom": -80}, "structure": {"cell": {"a": 6.266, "c": 12.53}, "sites": [["Hf", "8c", 0, 0, 0.2455], ["Pt", "8d", 0.2393, 0.25, 0.125], ["Al", "4a", 0, 0, 0], ["Sb", "4b", 0, 0, 0.5]], "relaxed_in": "r²SCAN", "before_relaxation": {"source": "a calculated one from the Open Quantum Materials Database", "space_group": "I-42d", "cell": {"a": 6.289, "c": 12.573}, "sites": [["Hf", "8c", 0, 0, 0.2458], ["Pt", "8d", 0.2389, 0.25, 0.125], ["Al", "4a", 0, 0, 0], ["Sb", "4b", 0, 0, 0.5]]}}, "notes_on_the_results": {"notes": ["The formation energy is relative to hcp Hf, fcc Pt, fcc Al and rhombohedral Sb.", "The relaxed crystal is itself among the listed phases, one from OQMD.", "No moments survive from a start with parallel spins.", "The band gap is direct, at Γ."]}, "run_times": {"relaxation_and_ground_state": ["The learned potential PET-MAD, first guess at the structure, which DFT may not use (12 atoms): 12 s on 4 vCPUs (AMD EPYC).", "r²SCAN single point, 3 runs (12 atoms): from 10 s (32 k-points) to 18 s (36 k-points, spin-polarised) on 4 vCPUs (AMD EPYC), summing to 45 s.", "r²SCAN relaxation (12 atoms, 36 k-points, 5 steps): 23 s on 4 vCPUs (AMD EPYC).", "r²SCAN single point with band energies, 4 runs (12 atoms, 36 k-points): from 12 s (bands at 11 k-points) to 23 s (bands at 39 k-points) on 4 vCPUs (AMD EPYC), summing to 63 s.", "r²SCAN+SOC single point with band energies, 2 runs (12 atoms, 32 k-points): 18 s (bands at 10 k-points) and 22 s (with a search for the band edges over many further k-points) on 16 vCPUs (AMD EPYC).", "Together these used 20 vCPU-minutes."]}}